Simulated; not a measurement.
{"formula": "Al2SiO5", "space_group": "P-1", "property": "point defect", "of": {"defect": "P on Si's site", "site": ["Si", "2i", 0.2065, 0.7037, 0.065]}, "method": {"name": "DD-RSH-CAM supercell at one k-point, with the atoms relaxed from where r²SCAN left them after a search in PBEsol, and corrected for its size, with r²SCAN's changes of energy in a larger supercell of 224 atoms", "program": "VASP 6.6.1, with our DFT code for the band gap and the permittivities, and pydefect 0.10.1 for the correction", "known_error": "Seventeen donors' levels were 0.19 eV from measured ones on average, but the six deeper than 0.1 eV were 0.4 off and the worst 1.7; those tests had no larger supercell and no relaxation in the hybrid."}, "notes": ["Only the nearest neighbours are listed, so longer bonds may be left out. An element's sites are numbered in the order in which the structure lists them.", "In our tests on nine oxides of Zn, Cd or main-group metals, DD-RSH-CAM's gap was always wider than the measured one, by 0.7 eV on average. So this gap may be too wide, and levels may lie nearer one edge or both than is given.", "The remaining notes are on the crystal's structure and ground state.", "The gap in r²SCAN is typically 20 to 30% too narrow, by our tests."], "structure": {"cell": {"a": 5.572, "b": 7.126, "c": 7.851, "alpha": 74, "beta": 89.98, "gamma": 78.88}, "sites": [["Al", "2i", 0.042, 0.3246, 0.296], ["Al", "2i", 0.1405, 0.9004, 0.3864], ["Al", "2i", 0.3357, 0.1115, 0.083], ["Al", "2i", 0.4504, 0.7028, 0.6988], ["Si", "2i", 0.2065, 0.7037, 0.065], ["Si", "2i", 0.3106, 0.2912, 0.6684], ["O", "2i", 0.0344, 0.2911, 0.0533], ["O", "2i", 0.0711, 0.2823, 0.5547], ["O", "2i", 0.1392, 0.8785, 0.6307], ["O", "2i", 0.1669, 0.8914, 0.1524], ["O", "2i", 0.2558, 0.4983, 0.2309], ["O", "2i", 0.2555, 0.501, 0.7249], ["O", "2i", 0.3192, 0.1223, 0.3151], ["O", "2i", 0.3711, 0.1094, 0.8532], ["O", "2i", 0.4352, 0.7167, 0.9354], ["O", "2i", 0.4549, 0.7249, 0.4546]], "relaxed_in": "r²SCAN", "starting_structure": "a measured one from the Crystallography Open Database"}, "values": {"host_band_gap_eV": 9.99, "stable_charges": [1, -1, -3], "transition_levels": [{"charges": "+1/-1", "above_valence_band_eV": 7.87, "below_conduction_band_eV": 2.12}, {"charges": "-1/-3", "above_valence_band_eV": 8.82, "below_conduction_band_eV": 1.17}]}, "ground_state": {"method": "r²SCAN", "program": "our DFT code", "energy_above_hull_meV_per_atom": 0, "magnetic_order": "none"}, "notes_on_the_results": {"notes": ["Charges from +1 to −3 were calculated, in a supercell of 96 atoms whose images lie 9.6 Å apart. There, at one mean-value k-point, away from Γ, VASP relaxed 59 defect structures with PBEsol, and then, with r²SCAN, the best at each charge that the defect held. A relaxation stops, often at its first step in the second functional, once it is predicted to gain under 4 meV more in the first or 8 meV in the second, and that gain is counted. One that runs out of steps may have up to 50 meV left. The size correction (after Kumagai and Oba) uses a static permittivity of 7.7 to 8.3 by axis. Each of two sites of Si had its own search through the charges. The numbers here are for the site Si1, on which the defect costs least in r²SCAN, to within 0.05 eV, at a charge of −1.", "VASP then relaxed the perfect cell and five of the defect's structures in DD-RSH-CAM, on the same lattice. The perfect cell's atoms moved by up to 0.03 Å, which gained 0.23 eV, and the defect's structures were given the same moves beforehand. The valence-band top is the perfect cell's highest level, moved by r²SCAN's step from its k-point to the true top. The gap of 9.99 eV is DD-RSH-CAM's by our DFT code on r²SCAN's structure, plus the 0.05 eV by which relaxing widened it at the cell's k-point. DD-RSH-CAM's share of exact exchange falls from 100% at short range to 34% at long range, which is the inverse of the crystal's electronic permittivity, and is half way between at 0.3 Å.", "With r²SCAN, VASP also relaxed the states that are stable or nearly so in a larger supercell, of 224 atoms whose images lie 13.2 Å apart, and corrected them likewise. That changed their energies by 0.00 eV at +1, −0.02 eV at 0, +0.01 eV at −1, −0.13 eV at −2 and −0.05 eV at −3. DD-RSH-CAM wasn't run in that cell, and its energies at those charges are given the same changes.", "As the Fermi level rises through the gap, the defect's charge goes from +1 to −1, then −3. (+1/−1) lies 7.87 eV above the valence-band top and 2.12 eV below the conduction-band bottom. It takes more than one electron at once (negative U), and there the charge 0 lies 0.73 eV higher. (−1/−3) lies 8.82 eV above the valence-band top and 1.17 eV below the conduction-band bottom. It takes more than one electron at once (negative U), and there the charge −2 lies 0.37 eV higher.", "Counting from the valence-band top, the study from r²SCAN's energies, in HSE06's gap of 7.7 eV, has (+1/−1) at 6.21 eV; (−1/−3) at 7.23 eV. That puts (+1/−1) 1.49 eV and (−1/−3) 0.47 eV below HSE06's conduction-band bottom.", "At a charge of +1, it has 4 O at 1.51 to 1.54 Å, where Si had 4 O at 1.61 to 1.64 Å. At a charge of −1, it has 3 O at 1.58 to 1.65 Å, where Si had 4 O at 1.61 to 1.64 Å (of which 1 O is now 2.72 Å away), and one O atom has moved 1.2 Å away from the defect's site. At a charge of −3, it has 2 O at 1.61 to 1.71 Å, where Si had 4 O at 1.61 to 1.64 Å (of which 2 O are now 2.49 to 2.72 Å away), and lies 0.9 Å off the site, and one O atom has moved 1.3 Å away from the defect's site.", "The defect's own relaxation in DD-RSH-CAM gained 0.03 eV at +1, 0.04 eV at 0, 0.06 eV at −1, 0.06 eV at −2 and 0.09 eV at −3.", "The following capture's numbers are only for information, and aren't settled, since one of its two states isn't counted as stable. At a charge of −3 the defect can capture a hole from the valence-band top, which frees 8.45 eV. The atoms then move, by 5.4 amu^½ Å in mass-weighted distance, and give 1.96 eV to phonons, so the emission peaks at 6.49 eV. Of that relaxation, 0.30 eV is the correction for the cell's size, mostly for the ions' polarisation beyond it. The motion and its forces are only those within the cell. By the forces that set off that motion, the phonons' mean energy is 74 meV, and so the Huang–Rhys factor is 27. That makes the band 0.90 eV wide at half its height in the cold, and 0.95 eV at 300 K. The two states' parabolas cross 5.4 eV up, which is the classical barrier to capture without light. Any error in DD-RSH-CAM's gap passes into these energies. This capture is at the level (−2/−3), 8.45 eV above the valence-band top and 1.54 eV below the conduction-band bottom. That isn't among the levels above, since the state at a charge of −2 misses being stable by 0.37 eV where it comes nearest. In that state, with one unpaired electron and 47% of the atoms' spin on one P, it has 3 O at 1.66 to 1.77 Å, where Si had 4 O at 1.61 to 1.64 Å (of which 1 O is now 2.69 Å away), and lies 0.8 Å off the site.", "The levels on the other site are only for information, and are from r²SCAN's energies in the first supercell, counted from HSE06's valence-band top. On Si2 it costs as much in mid-gap, and has (+1/−1) at 6.29 eV; (−1/−3) at 7.23 eV."]}, "run_times": {"this_property": ["Our DFT code, r²SCAN DFPT permittivity and Born charges with their ground state (32 atoms, 36 k-points, further k-points of its own for the field's response): 20 s on 16 vCPUs (AMD EPYC).", "Our DFT code, RPA@r²SCAN dielectric matrix at one q-point with its ground state (32 atoms, 2 k-points, 1,225 empty bands, 150 eV screening cutoff): 26 s on 16 vCPUs (AMD EPYC).", "Our DFT code, DD-RSH-CAM single point (32 atoms, 24 k-points): 87 s on 16 vCPUs (AMD EPYC).", "Our DFT code, DD-RSH-CAM's screened stand-in single point with band energies (32 atoms, 24 k-points, bands at 5 k-points): 2.0 min on 16 vCPUs (AMD EPYC).", "Our DFT code, r²SCAN single point (32 atoms, 36 k-points): 6 s on 16 vCPUs (AMD EPYC).", "Our DFT code, HSE06 single point with band energies (32 atoms, 24 k-points, bands at 5 k-points): 2.2 min on 16 vCPUs (AMD EPYC).", "Our DFT code, r²SCAN single point with band energies (32 atoms, 72 k-points, bands at 4 k-points): 13 s on 16 vCPUs (AMD EPYC).", "Our DFT code, r²SCAN DFPT Γ-point phonons, permittivity and Born charges with their ground state (32 atoms, 36 k-points, further k-points of its own for the field's response): 88 s on 16 vCPUs (AMD EPYC).", "pydefect, finite-size charge corrections, 70 runs: 2 to 4 s each on 4 vCPUs, summing to 2.8 min.", "Its runs, timed or not, include those on the perfect crystal, and the semilocal search for the defect's structures."]}}